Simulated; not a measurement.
{"formula": "Sr4InSi3", "space_group": "Pmm2", "property": "optical response and colour of a metal", "method": {"name": "r²SCAN", "program": "dft", "known_error": "In our tests on 21 metals, its reflectance near 633 nm missed the measured one by 4 percentage points in the median, but by 19 to 28 in copper, TiN and AuAl₂, and in an earlier test by 38 in VN."}, "notes": ["The spectrum is that of independent particles, without local fields or spin–orbit coupling. The free electrons' damping isn't calculated, but taken as 0.1 eV. The transitions between bands are smeared by 0.1 eV, and their lifetimes, which would smooth peaks and dips, are left out.", "A reflectance is a flat surface's at normal incidence, and the colour is that of its mirror reflection in daylight. They and ε are means over polarisations. The film is free-standing and has that mean ε, and the sunlight is AM1.5G. The sphere is far smaller than the wavelength, and a value for a range is a mean over photon energy.", "The lowest plasmon is taken as the first energy at which ε₁ rises through zero with an ε₂ under 2, or under 5 if that zero is sharp. The strongest peak of energy loss can lie far higher. Over 8 eV ε₁ often grazes zero, so the plasmon can be many eV wide, and another zero could have counted. Its energy hasn't been tested against measurement."], "structure": {"cell": {"a": 4.26, "b": 4.827, "c": 11.637}, "sites": [["Sr", "1a", 0, 0, 0], ["Sr", "1b", 0, 0.5, 0.4815], ["Sr", "1c", 0.5, 0, 0.2644], ["Sr", "1d", 0.5, 0.5, 0.7725], ["In", "1a", 0, 0, 0.693], ["Si", "1b", 0, 0.5, 0.1909], ["Si", "1c", 0.5, 0, 0.551], ["Si", "1d", 0.5, 0.5, 0.0694]], "relaxed_in": "r²SCAN", "starting_structure": "a guess, made by putting other elements into another crystal's structure, and relaxing or resizing it with learned potentials"}, "values": {"unscreened_plasma_energy_of_free_electrons_eV": 2.19, "least_unscreened_plasma_energy_over_polarisations_eV": 0.4, "polarisation_of_plasmon_and_onset": "along b", "lowest_plasmon_eV": 11.7, "interband_onset_eV": null, "reflectance_percent": {"450 nm": 42, "550 nm": 41, "633 nm": 38, "650 nm": 37}, "permittivity_at_633_nm": {"ε1": 9.2, "ε2": 11}, "interband_ε2": {"0.5 eV": 5.8, "0.75 eV": 8.9, "1 eV": 9.7, "1.25 eV": 7.3, "1.5 eV": 9.3, "2 eV": 11, "3 eV": 12, "5 eV": 6.2}, "colour_CIELAB": {"L*": 70, "a*": -3, "b*": -2, "C*": 3}, "sunlight_absorbed_by_an_opaque_piece_percent": 60, "daylight_through_a_10_nm_film_percent": 32, "width_of_hyperbolic_range_eV": 0.18, "absorption_of_a_small_sphere_in_water_um2_per_um3": {"400 to 700 nm": 13, "700 to 1350 nm": 6.2}, "mean_interband_ε2_from_800_to_2500_nm": 8.7}, "ground_state": {"method": "r²SCAN", "program": "dft", "energy_above_hull_meV_per_atom": 20, "magnetic_order": "none"}, "notes_on_the_results": {"notes": ["The free electrons' plasma energy is 2.19 eV (2.4 along a, 2.9 along b and 0.4 along c). The plasmon is given for light polarised along b, where the crystal conducts best. That polarisation's ε₁ first rises through zero at 1.09 eV, but with an ε₂ of 5.1 that is too damped to count as a plasmon. The lowest zero that is sharp, or has little loss, is the plasmon at 11.70 eV.", "Up to 8 eV, the mean ε₂ of the transitions between bands has local peaks of 12 at 0.9 eV and 15 at 2.5 eV. For light polarised along b, the ε₂ of the transitions between bands is already over 1 at 0.3 eV, the lowest energy that is looked at, so no onset is given. A clear window, in which it stays under 1 just above the plasmon, is looked for only where the plasmon lies under 5 eV.", "At 633 nm, by axis, ε is 6.4 + 21i along a, 6.2 + 4.6i along b and 15 + 8.0i along c. Depending on the polarisation, it reflects 51% along a, 25% along b and 38% along c, a contrast of 26 points.", "Between 0.5 and 5 eV, a small sphere of it in water absorbs with its most prominent peak at 1.04 eV, where its cross-section for each volume is 7.8 μm² per μm³ and ε is −1.3 + 5.8i for the polarisation that absorbs most. By 5 eV that cross-section has risen further, to 77. The sphere's plasmon needs ε₁ near −3.5 and a small ε₂.", "From 0.3 eV, the lowest energy that is looked at, to 0.48 eV the crystal is hyperbolic: ε₁ is negative for one polarisation and positive for another, and in both larger in size than ε₂. The loss matters least at 0.34 eV, where ε is −23 + 15i along a, −51 + 22i along b and 17 + 2.2i along c. Its upper end is set by the negative ε₁, and just beyond it ε is −14 + 14i along b."]}, "run_times": {"this_property": ["r²SCAN single point with independent-particle optics (8 atoms, 252 k-points, 126-point k-mesh for the optics, 118 bands, k·p interpolation between the k-points): 92 s on 4 vCPUs (AMD EPYC)."]}}